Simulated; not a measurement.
{"step": "CH3NH2* → CH3* + NH2*", "face": "C54-TiSi₂(131)", "about": "Part of a network of reactions for the thermal atomic layer deposition of TiSi2 on itself. The slab was cut from the crystal at rev-vdW-DF2's lattice (a = 4.805, b = 8.267, c = 8.541 Å), and is 7.5 Å thick, with its lowest 50% of atoms held and Si and Ti outermost. In rev-vdW-DF2 its surface energy is 10% above that of the lowest face that was tried, (111), at chemical potentials midway between those of the film's equilibria with its two neighbouring solids. In rev-vdW-DF2's tests of this slab with Cl, CO and an adatom, a finer k-mesh than the energies' moved an energy of adsorption by up to 0.01 eV (0.8%), a wider cell (where the site was the same) by 0.008 eV (0.5%), and more held layers by 0.01 eV (0.7%), where the percentages are of those energies' mean size. By rev-vdW-DF2's static energies this ending would take up more Si even at the film's Si-poor limit, so a lone fragment here binds to a face that would probably be partly covered. The film is taken to be this form of the crystal, though it may grow in another, or be amorphous.", "method": "Plane-wave PAW DFT in our DFT code. rev-vdW-DF2 made the structures and vibrations, from starts that learned potentials proposed, and r²SCAN+rVV10, optB88-vdW and RPBE are single points on those structures. optB88-vdW is close kin to rev-vdW-DF2, so their agreement shows little, and RPBE has no dispersion, so it binds large fragments too weakly. A star marks what is adsorbed. Each fragment is alone in its cell on a clean face, where a film that grows is crowded and rough. Energies are electronic, with no zero-point energy unless they say so. The slab is Ti24Si48, with its lowest 36 atoms held, in a cell of 1.11 nm² by 25 Å, with a dipole correction. Its k-mesh is 2×2 shifted for structures and 3×3 shifted for energies, which are extrapolated from a Gaussian smearing of 0.2 eV. Each energy had a search for lower electronic states. rev-vdW-DF2's also tested for a magnet, and the other methods have spin only where it found one. Wavenumbers are with the slab held still, so by the reduced mass the stretch of a bond to one of its atoms is too low, by up to about half where that atom is much the lighter. Reactants and products are each at their lowest found, and apart, from runs that aren't among those timed here. Free molecules and solids were relaxed in rev-vdW-DF2 too, in cells and meshes of their own, and each method has one cutoff for them and the slab. Atoms count as bonded within 1.22 times the sum of their covalent radii plus 0.1 Å, and hollows of different stacking aren't told apart.", "search": "The learned potential PET-MAD began 18 scans and 40 guesses with the bonds half made, and refined the lowest, which it also tried at 24 other places. Another learned potential climbed from 32 copies of the lowest tops. DFT tried 4 of the lowest paths, and a lower one may exist. Moves between sites and conformers are taken to be faster than the step. One calculator jumped between all these structures, which is the likely cause of any warning on its trajectory's energy.", "known_errors": ["Against 15 barriers of small molecules on Ru, Rh, Ir and NiAl, derived from measurements (three are those of functionals that match molecular beams, one of them RPBE), the mean absolute error was 0.41 eV (46% of the mean size) in rev-vdW-DF2, 0.50 (55%) in r²SCAN+rVV10, 0.35 (39%) in optB88-vdW and 0.16 (18%) in RPBE. On average rev-vdW-DF2 put the 7 from the gas 0.56 eV (77%) too low, the 5 splittings on the surface 0.29 eV (31%) too low and the 3 recombinations 0.28 eV (22%) too high. In rev-vdW-DF2, 29 differences between them of over 0.2 eV (0.87 on average) were 58% off, and 86% had the right sign. So rev-vdW-DF2 missed our pass mark (0.2 eV and 25%, with differences under 50% off and 85% right in sign). RPBE met it. Trends between faces are barely tested. No measured case had a halogen, a precursor or a large ligand, or was on Mo or a silicide.", "A random 162 steps were searched again on PET-MAD alone, about three times as hard and from another seed. In rev-vdW-DF2 its top was over 0.1 eV lower (about 14% of a typical barrier) in 24, and that much higher in 11. Only 10 of the lower ones were converged saddles that lead to the products, and those were at most 0.5 eV lower.", "As a test of the program alone, VASP made r²SCAN+rVV10 single points on the same structures for 1099 steps of smaller fragments without spin. Its barriers differed from our DFT code's by a mean 0.004 eV (0.6% of their mean size), and by at most 0.03."], "outcome": "The top is a saddle that was converged on DFT's forces, with a negative curvature along its mode. DFT relaxations from its two sides gave the structures before and after it. Those could stop at 0.05 eV/Å, so either may be a shelf and no true minimum.", "top_above_the_reactants_eV": {"rev-vdW-DF2": 1.83, "r²SCAN+rVV10": 2.01, "optB88-vdW": 1.85, "RPBE": 2.16, "range": "0.33 eV, 17% of their mean size (0.18 eV without RPBE)"}, "top_above_the_free_molecule_eV": {"rev-vdW-DF2": 0.2, "r²SCAN+rVV10": 0.26, "optB88-vdW": 0.19, "RPBE": 1.11, "range": "0.92 eV, 209% of their mean size (0.07 eV without RPBE)", "signs": "agree"}, "reaction_energy_eV": {"rev-vdW-DF2": -0.39, "r²SCAN+rVV10": -0.47, "optB88-vdW": -0.4, "RPBE": -0.17, "range": "0.30 eV, 84% of their mean size (0.08 eV without RPBE)", "signs": "agree"}, "rates": {"about": "By transition-state theory, at kT/h over the highest in free energy of the top and the two sides, with no tunnelling, diffusion or count of equivalent paths. Where two fragments meet, a constant is per site, and is to be multiplied by both coverages. The adsorbate's atoms vibrate harmonically on a rigid slab, with imaginary modes and those under 50 cm⁻¹ raised to that, which understates the entropy of what is loosely bound.", "°C": [200, 300, 400], "forward": {"rev-vdW-DF2_zero_point_change_to_the_top_eV": -0.16, "rev-vdW-DF2_prefactor_over_the_top_at_300_°C_per_s": "8.6e+11", "log10_rate_constant_per_s": {"rev-vdW-DF2": [-6.0, -2.8, -0.5], "r²SCAN+rVV10": [-7.8, -4.3, -1.8], "optB88-vdW": [-6.2, -3.0, -0.7], "RPBE": [-9.4, -5.6, -3.0], "range": [3.4, 2.8, 2.5], "range_without_RPBE": [1.8, 1.5, 1.3]}}, "backward": {"rev-vdW-DF2_zero_point_change_to_the_top_eV": -0.04, "rev-vdW-DF2_prefactor_over_the_top_at_300_°C_per_s": "1.1e+13", "log10_rate_constant_per_s": {"rev-vdW-DF2": [-10.3, -6.2, -3.3], "r²SCAN+rVV10": [-13.0, -8.4, -5.2], "optB88-vdW": [-10.6, -6.4, -3.5], "RPBE": [-11.4, -7.1, -4.1], "range": [2.7, 2.2, 1.9], "range_without_RPBE": [2.7, 2.2, 1.9]}}, "from_the_gas": {"about": "Of an ideal gas that is trapped at every collision, and then either leaves or takes this step, on 15 sites a nm².", "collisions_per_site_and_s_at_10_Pa": [14000.0, 13000.0, 12000.0], "log10_chance_per_collision": {"rev-vdW-DF2": [-5.8, -5.4, -5.1], "r²SCAN+rVV10": [-6.4, -5.9, -5.5], "optB88-vdW": [-5.7, -5.3, -5.0], "RPBE": [-15.4, -13.3, -11.8], "range": [9.7, 8.0, 6.8], "range_without_RPBE": [0.7, 0.6, 0.5]}}}, "in_rev-vdW-DF2": {"apart": {"CH3NH2*": "N to 1 Ti", "CH3*": "C to 1 Si", "NH2*": "N to 1 Si and 1 Ti"}, "along_the_path": {"before": {"eV_against_the_top_on_the_structures_mesh": -1.84, "parting_C1–N5_Å": 1.49, "bonded": "N to 1 Ti"}, "top": {"eV_against_the_top_on_the_structures_mesh": 0.0, "parting_C1–N5_Å": 2.02, "bonded": "C to 1 Ti; H to 1 Ti; N to 2 Ti"}, "after": {"eV_against_the_top_on_the_structures_mesh": -1.33, "parting_C1–N5_Å": 2.94, "bonded": "C to 1 Ti; N to 2 Ti"}}, "at_the_top": {"bonds_to_the_slab_Å": {"C1–Ti(s)": [2.14], "H4–Ti(s)": [2.09], "N5–Ti(s)": [2.19, 2.43]}, "own_bonds_Å": {"C1–H2": 1.09, "C1–H3": 1.11, "C1–H4": 1.12, "N5–H6": 1.03, "N5–H7": 1.02}, "bader_charge_e": -0.37, "bader_charges_e": {"C1": -0.21, "H2": 0.07, "H3": 0.05, "H4": 0.03, "N5": -1.03, "H6": 0.35, "H7": 0.37}, "work_function_eV": {"clean": 4.38, "with_it": 3.68}, "d_band_centre_of_the_bonded_atoms_when_clean_eV": 1.09, "largest_move_of_a_slab_atom_Å": 0.24, "wavenumbers_cm-1": "495i 117 181 187 220 330 360 581 647 729 884 891 1064 1371 1428 1467 2698 2856 3117 3287 3410", "structure_Å": "C1 0.00 0.00 2.20; H2 0.15 -0.24 3.25; H3 -1.04 0.34 2.00; H4 0.79 0.73 1.86; N5 0.22 -1.88 1.50; H6 -0.64 -2.25 1.94; H7 1.01 -2.05 2.13; Ti(s) -0.04 0.06 0.06; Ti(s) 0.79 -2.68 -0.46"}}, "notes": ["No barrier was sought between the gas and its adsorbed state."], "run_times": ["a search for a fragment's poses with the learned potential PET-MAD (79 atoms): 157 s on 16 vCPUs (AMD EPYC).", "a search for a step's saddles with the learned potential PET-MAD (79 atoms): 1,602 s on 16 vCPUs (Intel Xeon).", "rev-vdW-DF2 search for a saddle and its ends in our DFT code, with the learned potential PET-MAD choosing the steps, 2 runs (79 atoms): 593 to 964 s each on 16 vCPUs (AMD EPYC).", "rev-vdW-DF2 relaxation of a slab in our DFT code (72 atoms): 31 s on 16 vCPUs (AMD EPYC).", "rev-vdW-DF2 single point on a slab in our DFT code, with a search for lower electronic states, 3 runs (72 to 79 atoms): 14 to 344 s each on 16 vCPUs (AMD EPYC).", "r²SCAN+rVV10 single point on a slab in our DFT code, with a search for lower electronic states, 2 runs (72 to 79 atoms): 104 to 139 s each on 16 vCPUs (AMD EPYC).", "optB88-vdW single point on a slab in our DFT code, with a search for lower electronic states, 2 runs (72 to 79 atoms): 31 to 44 s each on 16 vCPUs (AMD EPYC).", "RPBE single point on a slab in our DFT code, with a search for lower electronic states, 2 runs (72 to 79 atoms): 40 to 55 s each on 16 vCPUs (Intel Xeon).", "searches for saddles and their ends with a learned potential, and not DFT (79 atoms): 25 s on one shared H100.", "rev-vdW-DF2 force constants of an adsorbate by finite differences in our DFT code, 2 runs (79 atoms): 255 to 790 s each on 16 vCPUs (AMD EPYC, Intel Xeon)."]}